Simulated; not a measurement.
{"series": "Knocking atoms off a monolayer of MoS₂, then modified (S replaced by O: 4 in the cell, or 2.9 per nm²), along the normal", "what_changes": "the kicked atoms", "about": "These values are gathered from the members' own records, and the series may have further members that aren't given here. A pair of members is compared in the methods that have both. The methods disagree on it if two put it in opposite orders, each by more than any stated margin, and it's otherwise too close to tell if one is within that margin. Signs are counted likewise. A percentage is null where the mean size is within the margin. Agreement between methods doesn't show that they're right.", "quantities": [{"quantity": "the least kick that takes it off, in eV", "methods_and_checks": ["Molecular dynamics in r²SCAN in VASP, on few k-points, with each threshold found to within 3%. Where surfaces are compared, each has one site, chosen for its few bonds to the host, and beside a foreign atom if any is. It needn't be the easiest site. A group's atoms all get the same velocity, and the threshold for a recoil of just one of them could be quite different. A sample was searched again in other functionals. Three thresholds in r²SCAN were checked against electron-beam damage. A threshold's largest part is the energy to free an atom, which was checked by 24 elements' cohesive energies, without zero-point or spin–orbit terms. In r²SCAN those are a mean of 0.36 eV (6%) off, and the differences between elements 0.51 eV (25%), of which 94% have the right sign. The three thresholds meet the marks that were set beforehand, and those differences miss theirs, of 20%. Neither check has a surface of this sort, so it's unchecked."], "members": [{"member": "Mo from atom 29, with 6 bonds to O and S", "note": "It probably has to squeeze past another atom.", "r²SCAN": 19.3}, {"member": "MoO from atom 29, with 7 bonds to Mo, O and S", "note": "MoO₂ leaves. It probably has to squeeze past another atom.", "r²SCAN": 18.8}, {"member": "MoO₂ from atom 29, with 8 bonds to Mo and S", "note": "It probably has to squeeze past another atom.", "r²SCAN": 18.7}]}, {"quantity": "the frozen removal energy, in eV", "methods_and_checks": ["In VASP, on few k-points. The energy to take the kicked atoms far away with every atom frozen, theirs and the slab's, as single points on the r²SCAN structure. The slab and the free atoms are each neutral, and each the lowest that a few starting spins led to. The other methods start from r²SCAN's electronic states, and only rVV10 has long-range dispersion. Nothing relaxes, so it's more than a desorption energy. It can't be measured."], "members": [{"member": "Mo from atom 29, with 6 bonds to O and S", "r²SCAN": 13.93, "r²SCAN+rVV10": 14.26, "PBEsol": 15.38, "RPBE": 13.14, "HSE06": 14.1}, {"member": "MoO from atom 29, with 7 bonds to Mo, O and S", "r²SCAN": 15.39, "r²SCAN+rVV10": 15.82, "PBEsol": 16.63, "RPBE": 13.92, "HSE06": 15.38}, {"member": "MoO₂ from atom 29, with 8 bonds to Mo and S", "r²SCAN": 17.06, "r²SCAN+rVV10": 17.58, "PBEsol": 17.68, "RPBE": 14.63, "HSE06": 16.86}], "agreement": {"margin": 0.1, "all methods": {"on_each_member's_sign": {"agree": 3, "disagree": 0}, "on_each_pair's_order": {"agree": 3, "disagree": 0}}, "r²SCAN+rVV10 against r²SCAN": {"on_each_member's_sign": {"agree": 3, "disagree": 0}, "on_each_pair's_order": {"agree": 3, "disagree": 0}, "mean_difference": 0.427, "mean_absolute_difference_as_percent_of_the_mean_size": 2.8, "mean_absolute_difference_in_changes_between_members_as_percent_of_their_mean_size": 6.1}, "PBEsol against r²SCAN": {"on_each_member's_sign": {"agree": 3, "disagree": 0}, "on_each_pair's_order": {"agree": 3, "disagree": 0}, "mean_difference": 1.1, "mean_absolute_difference_as_percent_of_the_mean_size": 7.1, "mean_absolute_difference_in_changes_between_members_as_percent_of_their_mean_size": 26.5}, "RPBE against r²SCAN": {"on_each_member's_sign": {"agree": 3, "disagree": 0}, "on_each_pair's_order": {"agree": 3, "disagree": 0}, "mean_difference": -1.56, "mean_absolute_difference_as_percent_of_the_mean_size": 10.1, "mean_absolute_difference_in_changes_between_members_as_percent_of_their_mean_size": 52.4}, "HSE06 against r²SCAN": {"on_each_member's_sign": {"agree": 3, "disagree": 0}, "on_each_pair's_order": {"agree": 3, "disagree": 0}, "mean_difference": -0.0133, "mean_absolute_difference_as_percent_of_the_mean_size": 0.8, "mean_absolute_difference_in_changes_between_members_as_percent_of_their_mean_size": 11.8}}}]}